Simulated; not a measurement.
{"formula": "Tl2NpO4", "space_group": "I4/mmm", "property": "phonon spectrum", "method": {"name": "harmonic phonons by finite displacements in r²SCAN", "program": "Our DFT code for the forces and phonopy 4.13 for the interpolation, with our own scripts for the force constants and sums", "known_error": "In our tests of r²SCAN, 11 of 136 crystals with a measured structure had an imaginary mode, and in 7 crystals whose lowest mode was at 20i to 73i cm⁻¹, VASP's lay within 9 cm⁻¹ of it."}, "notes": ["The force constants are from frozen waves at 5 distinct wavevectors, on a superlattice that is at least 8 Å across.", "Its magnetic state has less symmetry than its space group, as has any distortion that comes with it, which can split modes, and where it makes two kinds of one named point, the softer is listed.", "The LO–TO splitting is from Born charges and ε∞ found by perturbation theory in our DFT code with PBEsol+U, on the crystal as relaxed in PBEsol+U, with a U of 4 eV on Np, so the longitudinal modes and the highest frequency are less sure than the rest.", "The optical frequencies at Γ are without the shift of the longitudinal modes.", "The zone's boundary is listed only where a wave doubles the cell.", "The dispersion's lines are in the reciprocal axes of the conventional cell, and run from Γ up to the wave that doubles the primitive cell. A point with * is interpolated, which is least sure for the lowest branches, and can make a real mode imaginary. At ζ = 0 the longitudinal modes have their shift for that direction. On a superlattice under 10 Å across, a low mode with * can be off by half or more, as one was in our test of HfVGe. The moments make some equivalent directions unlike. Each line is only one of those, and its indices don't say which.", "A negative frequency is an imaginary one.", "Wavevectors q are in the reciprocal axes of the conventional cell.", "The vibrations are calculated without spin–orbit coupling, which can shift them with such heavy atoms.", "We haven't tested the vibrations of any compound of Np, Pu, Am or Cm against measurement.", "The remaining notes are on the crystal's structure and ground state.", "A partly filled 5f shell has several states in r²SCAN, and a calculation can end in one that is up to 0.1 eV per atom above the lowest, with another gap and another ranking of the magnetic orders.", "The ground state's moments on neptunium are the spins alone, without the orbital moments that spin–orbit coupling brings. The real moments on neptunium, and their order, may be quite different, or they may vanish.", "r²SCAN puts the filled 5f levels of neptunium too high and the empty ones too low, so the real gap may be much wider than r²SCAN's, as it was by 1.5 to 2 eV in our tests of three dioxides.", "With spin–orbit coupling a gap in r²SCAN is usually too narrow, so it needn't be nearer the real one than the gap without.", "r²SCAN can choose the wrong magnetic order, or give one to a crystal that really has none."], "caution": "Some of these results are doubtful; see the notes after them.", "structure": {"cell": {"a": 4.329, "c": 13.913}, "sites": [["Tl", "4e", 0, 0, 0.3492], ["Np", "2a", 0, 0, 0], ["O", "4c", 0, 0.5, 0], ["O", "4e", 0, 0, 0.1358]], "relaxed_in": "r²SCAN", "starting_structure": "a calculated one from the Alexandria database"}, "values": {"has_imaginary_modes": true, "most_imaginary_frequency_cm-1": -92, "most_imaginary_at": "q = (1/2, 1/2, 0)", "highest_frequency_cm-1": 762, "optical_frequencies_at_gamma_cm-1": [35, 35, 41, 41, 55, 61, 192, 192, 202, 202, 249, 260, 260, 283, 452, 452, 636, 663], "highest_longitudinal_frequency_at_gamma_cm-1": 741, "frequencies_at_zone_boundary_cm-1": {"q = (1/2, 1/2, 0)": [-92, -39, -38, 36, 38, 43, 44, 47, 47, 108, 161, 163, 259, 274, 277, 292, 295, 295, 475, 660, 762], "q = (1/2, 0, 1/2)": [-36, 30, 32, 33, 44, 47, 57, 73, 84, 150, 187, 210, 224, 256, 268, 319, 329, 433, 456, 648, 723], "q = (0, 0, 1)": [-7, -7, 29, 29, 37, 41, 41, 67, 83, 197, 197, 203, 203, 249, 257, 257, 277, 452, 452, 661, 730]}, "dispersion_cm-1": {"(ζ, 0, 0)": {"ζ = 0": [0, 0, 0, 35, 35, 41, 55, 61, 70, 192, 192, 202, 215, 249, 260, 283, 288, 452, 582, 636, 663], "ζ = 1/4*": [17, 25, 35, 35, 42, 50, 50, 57, 120, 129, 195, 198, 218, 261, 264, 303, 309, 451, 505, 651, 693], "ζ = 1/2*": [-37, 30, 33, 35, 40, 51, 55, 73, 85, 150, 187, 210, 223, 256, 268, 317, 331, 434, 456, 647, 723], "ζ = 3/4*": [26, 30, 31, 35, 52, 52, 58, 65, 110, 129, 196, 201, 217, 260, 262, 288, 310, 431, 459, 686, 703], "ζ = 1": [-7, -7, 29, 29, 37, 41, 41, 67, 83, 197, 197, 203, 203, 249, 257, 257, 277, 452, 452, 661, 730]}, "(ζ, ζ, 0)": {"ζ = 0": [0, 0, 0, 35, 35, 41, 55, 61, 70, 192, 192, 202, 215, 249, 260, 283, 288, 452, 582, 636, 663], "ζ = 1/8*": [-10, 22, 34, 36, 37, 51, 51, 68, 92, 164, 177, 185, 227, 270, 275, 296, 300, 442, 526, 651, 689], "ζ = 1/4*": [-15, 28, 37, 41, 43, 44, 48, 94, 121, 132, 146, 149, 251, 282, 297, 304, 313, 399, 477, 639, 738], "ζ = 3/8*": [-47, -15, 35, 37, 42, 43, 44, 49, 63, 119, 152, 157, 270, 278, 296, 298, 304, 318, 469, 650, 758], "ζ = 1/2": [-92, -39, -38, 36, 38, 43, 44, 47, 47, 108, 161, 163, 259, 274, 277, 292, 295, 295, 475, 660, 762]}, "(0, 0, ζ)": {"ζ = 0": [0, 0, 0, 35, 35, 41, 41, 61, 96, 192, 192, 202, 202, 249, 260, 260, 289, 452, 452, 636, 741], "ζ = 1/4*": [-2, -2, 14, 35, 35, 41, 41, 61, 94, 192, 192, 202, 203, 249, 259, 259, 287, 452, 452, 639, 739], "ζ = 1/2*": [-4, -4, 26, 32, 32, 41, 41, 62, 91, 194, 194, 203, 203, 249, 258, 258, 283, 452, 452, 648, 736], "ζ = 3/4*": [-6, -6, 30, 30, 34, 41, 41, 65, 86, 196, 196, 203, 203, 249, 257, 257, 279, 452, 452, 657, 732], "ζ = 1": [-7, -7, 29, 29, 37, 41, 41, 67, 83, 197, 197, 203, 203, 249, 257, 257, 277, 452, 452, 661, 730]}}, "density_of_states": {"bin_width_cm-1": 40, "percent_of_modes": [18, 17, 6, 6, 6, 3, 11, 10, 2, 1, 2, 4, 1, 0, 0, 0, 5, 2, 3, 0], "percent_imaginary": 2.8}, "mean_frequency_cm-1": null, "zero_point_energy_meV_per_atom": null, "vibrational_entropy_J_per_K_mol_atoms": null, "isochoric_heat_capacity_J_per_K_mol_atoms": null}, "ground_state": {"method": "r²SCAN", "program": "our DFT code", "energy_above_hull_meV_per_atom": 0, "magnetic_order": "antiferromagnetic"}, "notes_on_the_results": {"notes": ["There are imaginary modes at 4 of the 5 wavevectors that were calculated. The lowest calculated mode is 92i cm⁻¹ at q = (1/2, 1/2, 0). It has 100% of its kinetic energy on O, and moves the atoms mostly perpendicular to c. O moves furthest. So the crystal would distort at 0 K, unless zero-point motion prevents it. Heat can make such a structure stable, which harmonic phonons can't show.", "The sums over the modes don't count as values, since they need every mode to be real. With every imaginary mode, which is 2.8% of all, taken as a real one of the same size, the sums over the zone give a mean frequency of 217 cm⁻¹, a zero-point energy of 40.3 meV per atom, and at 298 K an entropy of 38.2 and a heat capacity of 21.8 J/(K·mol of atoms). The lowest gap in the spectrum runs from 582 to 636 cm⁻¹.", "The forces are those of its calculated antiferromagnetic order at 0 K."]}, "run_times": {"this_property": ["Our DFT code, r²SCAN single point, 36 runs (spin-polarised): from 76 s to 4.1 min (both of those: 28 atoms, 64 k-points) on 16 vCPUs (Intel Xeon), summing to 84 min.", "Our DFT code, PBEsol+U single point, 4 runs (14 atoms, spin-polarised): from 11 s (3×3×3 k-mesh, light settings) to 29 s (36 k-points) on 4 vCPUs (Intel Xeon), summing to 69 s.", "Our DFT code, PBEsol+U search for the lowest filling of the orbitals, 2 runs (14 atoms, 3×3×3 k-mesh, spin-polarised, light settings): 11 to 13 s each on 4 vCPUs (Intel Xeon).", "Our DFT code, PBEsol+U relaxation (14 atoms, 36 k-points, spin-polarised, 8 steps): 2.2 min on 4 vCPUs (Intel Xeon).", "Our DFT code, PBEsol+U relaxation (14 atoms, 144 k-points, spin-polarised, 2 steps): 30 s on 16 vCPUs (Intel Xeon).", "Our DFT code, PBEsol+U single point with band energies (14 atoms, 144 k-points, bands at 63 k-points, spin-polarised): 22 s on 16 vCPUs (Intel Xeon).", "Our DFT code, PBEsol+U single point with band energies (14 atoms, 144 k-points, bands at 8 k-points, spin-polarised): 55 s on 4 vCPUs (Intel Xeon).", "Our DFT code, PBEsol+U DFPT permittivity and Born charges with their ground state (14 atoms, 72 k-points, 768-point k-mesh for the field's response in a reduced basis, spin-polarised): 6.0 min on 16 vCPUs (Intel Xeon).", "phonopy, phonon spectrum and thermal properties from given force constants (7 atoms): 3 s on 4 vCPUs (AMD EPYC).", "phonopy, phonon density of states from given force constants (7 atoms): 3 s on 4 vCPUs (AMD EPYC).", "phonopy, phonon dispersion from given force constants (7 atoms): 2 s on 4 vCPUs (AMD EPYC).", "Together these used 24 vCPU-hours."]}}